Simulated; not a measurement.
{"formula": "BaPd(SeO3)2", "space_group": "C2/c", "property": "band gap", "method": {"name": "HSE06, without phonons or spin–orbit coupling, but for the values that name the coupling", "program": "dft", "known_error": "We have no test on such crystals, and in our tests on nine compounds of Pd, Pt or Ir without moments, none an oxide, fluoride or chloride, HSE06 missed the measured gap by 0.3 eV on average, either way."}, "notes": ["If this gap lies between the filled and the empty d levels of Pd, excitations within that shell can absorb light far below it.", "Coordinates of k are in the reciprocal axes of the conventional cell."], "values": {"band_gap_eV": 3.41, "gap_type": "indirect", "valence_top_at": "Γ", "conduction_bottom_at": "zone-boundary point k = (0.5, 0.5, 0)", "least_direct_gap_eV": 3.72, "least_direct_gap_at": "zone-boundary point k = (0.5, 0.5, 0)", "band_gap_with_spin_orbit_eV": 3.4}, "measured": ["Measured: band gap 2.15 eV (powder, diffuse reflectance absorption edge)."], "structure": {"cell": {"a": 8.336, "b": 5.212, "c": 15.931, "beta": 91.34}, "sites": [["Ba", "4e", 0, 0.0342, 0.25], ["Pd", "4a", 0, 0, 0], ["Se", "8f", 0.1372, 0.4904, 0.0913], ["O", "8f", 0.0426, 0.2169, 0.6023], ["O", "8f", 0.0319, 0.2949, 0.4191], ["O", "8f", 0.1876, 0.441, 0.1924]], "relaxed_in": "r²SCAN", "starting_structure": "a calculated one from the Materials Project"}, "ground_state": {"method": "r²SCAN", "program": "dft", "energy_above_hull_meV_per_atom": 0, "band_gap_eV": 1.94, "magnetic_order": "none"}, "notes_on_the_results": {"notes": ["The gap with spin–orbit coupling is HSE06's, less the 0.01 eV that the coupling takes from the gap in r²SCAN on this structure."]}, "run_times": {"this_property": ["HSE06 single point with band energies (20 atoms, 30 k-points, bands at 2 k-points): 1.7 min on 16 vCPUs (AMD EPYC).", "r²SCAN+SOC single point with band energies (20 atoms, 24 k-points, with a search for the band edges): 7.5 min on 16 vCPUs (AMD EPYC).", "Together these used 2.4 vCPU-hours.", "Of these, the runs added for a study of the band edges with spin–orbit coupling used 2.0 vCPU-hours."]}}